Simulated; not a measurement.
{"material": "amorphous Al₂O₃", "defect": "Pd in place of Al", "method": "These results are calculated by density functional theory, in the hybrid HSE06 unless a key names another functional. The film is modelled by 6 periodic cells, with no surface, which were chosen from 8 for a low energy and a wide gap. First the learned potential PET-MAD-S 1.6 quenched them from the melt at about 60 K/ps, with springs to keep hot anions from pairing. r²SCAN then aged each by keeping whichever of over 100 local disturbances lowered it, and r²SCAN+rVV10 relaxed it to zero stress. Plain r²SCAN then relaxed its atoms once more. Each site is a random Al atom of a cell. The film only relaxes about the defect, and isn't melted or annealed with it, so an impurity that was there during growth may be bonded otherwise. Our plane-wave PAW DFT code relaxed each charge at fixed volume and spin, first in r²SCAN (500 eV) from distorted starts and from the neighbouring charges' structures, and then in HSE06 (450 eV) from the best of those, at the k-point (¼, ¼, ¼), with Γ too for the band edges. Spin–orbit coupling and zero-point motion are left out. Charged cells have Kumagai and Oba's correction, and vertical levels that of Gake et al., both in our own code, with the film's dielectric constants from perturbation theory in r²SCAN, at Γ in one to three of its cells.", "known_error": "In our tests, mostly on vacancies, H and main-group guests in oxides and nitrides, a site's thermodynamic level in HSE06 moved by 0.05 eV in VASP at the same structures (root mean square), by 0.2 in a cell four times as large, and by 0.2 with 60% more starts, which moved a mean of six sites by 0.1. Most hardly moved, and a few by 1 eV or more. Those starts moved HSE06's vertical levels by 0.4 eV, and formation energies in both HSE06 and r²SCAN by 0.2, apart from two sites in Si₃N₄. Where we compared them, HSE06's gaps of such cells lay from about 1.5 eV under measured ones (SiO₂ and AlN) to about 1 over (Nb₂O₅), so whether a level near an edge is in a real film's gap isn't settled.", "check_against_measurements": "In HSE06, eleven vertical levels in amorphous oxides were 0.9 eV from measured absorption, photoemission and detrapping energies (root mean square), which misses our bar of 0.6, though an absorption also has the attraction that these leave out. The error in a change was 1.2 eV, against 2.1 for predicting none. HSE06's thermodynamic levels in two silicate glasses failed against redox potentials in melts: under 80% of pairs were in order, and changes were worse than predicting none. A melt compensates each charge and these cells don't, and the errors follow the defect's charge, by about 1 eV for each unit.", "definitions": "A level is the Fermi level at which two relaxed charges are equal in energy, whatever barrier lies between them. A vertical level keeps the atoms of its first charge, and has no attraction between electron and hole. Each method's edges are its own highest filled and lowest empty levels of the same cell with nothing added. They can be tail states, and they and the film's own traps can lie on the miscoordinated atoms that a fast quench leaves. U is the level at which a charge gains an electron less that at which it loses one. It is given only at sites where every carrier is on or beside the defect, and the spin on the Pd changes in both steps with no bond between anions made or broken, so its mean needn't be the difference of the mean levels. A carrier counts as spread if under about half of it lies in a sphere of 15 atoms' volume. So small a cell can't hold a shallow, hydrogen-like state. A state with no unpaired electron is spin-restricted. Each method has its own state of each charge, which is the lowest that it found, except that one with a spread carrier has to be 0.7 eV lower to count, and one with a carrier trapped elsewhere 0.5 eV. Charges that weren't tried can be lower, as the film itself can trap further carriers. A bond is any contact within 0.45 Å of the covalent radii's sum that no third atom bridges at over 80°. Formation energies have the Fermi level at the method's own valence edge, and exchange atoms with fcc Pd and fcc Al. They leave out what the glass itself gained, where undoing the defect shows a gain. If the Pd held all the change, its formal valence would be the charge plus 3. An atom's spin or share is that in its Voronoi cell.", "charges_tried": ["+1", "0", "−1", "−2", "−3"], "site": "4 of 6", "place_angstrom": [5.42, 0.74, 9.89], "bonds_of_the_Al_that_was_there_in_r2scan": "O at 1.74, O at 1.75, O at 1.75, O at 1.80 Å", "the_host_cells_atoms_by_number_of_bonds_in_r2scan": {"Al": {"4": 21, "5": 19, "6": 4}, "O": {"2": 3, "3": 55, "4": 8}}, "structure_before_relaxing_made_from_the_r2scan_host": {"lattice_angstrom": [[10.424, -0.027, -0.093], [-0.027, 10.313, 0.183], [-0.093, 0.183, 10.787]], "positions_angstrom": {"Al1": [9.85, 7.89, 7.23], "Al2": [8.38, 10.27, 3.46], "Al3": [8.18, 6.14, 5.24], "Al4": [0.93, 5.05, 7.98], "Al5": [5.69, 5.9, 3.45], "Al6": [1.79, 2.8, 6.66], "Al7": [2.08, 7.62, 9.2], "Al8": [0.08, 8.21, 1.06], "Al9": [9.79, 3.28, 1.02], "Al10": [8.71, 2.98, 4.95], "Al11": [10.12, 2.55, 9.22], "Al12": [8.47, 6.77, 2.45], "Al13": [10.08, 0.54, 0.66], "Al14": [3.24, 4.98, 10.33], "Al15": [7.33, 9.26, 1.21], "Al16": [2.07, 2.69, 1.3], "Al17": [3.7, 8.1, 3.71], "Al18": [0.57, 10.31, 8.27], "Al19": [4.55, 8.71, 7.82], "Al20": [1.11, 3.77, 4.0], "Al21": [7.0, 4.53, 1.14], "Al22": [7.27, 2.22, 7.83], "Al23": [0.56, 6.94, 4.16], "Al24": [3.09, 0.66, 7.78], "Al25": [1.94, 8.87, 6.0], "Al26": [2.8, 9.81, 0.2], "Al27": [8.32, 0.25, 6.35], "Al28": [4.83, 7.76, 10.85], "Al29": [5.78, 5.76, 9.36], "Al30": [1.36, 9.85, 2.83], "Al31": [8.49, 5.01, 8.98], "Al32": [4.83, 2.98, 2.82], "Al33": [5.96, 4.3, 5.68], "Al34": [7.58, 2.14, 2.01], "Al35": [8.29, 9.9, 9.42], "Al36": [4.92, 10.07, 2.38], "Al37": [0.58, 5.84, 0.12], "Al38": [6.44, 8.54, 5.09], "Al39": [7.16, 7.53, 7.83], "Al40": [3.32, 6.19, 6.44], "Al41": [2.79, 5.4, 2.52], "Al42": [4.75, 3.17, 8.2], "Al43": [2.83, 1.24, 3.98], "O44": [5.56, 4.17, 3.92], "O45": [1.97, 10.01, 4.57], "O46": [4.52, 1.31, 3.33], "O47": [7.72, 4.46, 5.35], "O48": [6.88, 5.97, 2.14], "O49": [10.33, 3.52, 5.09], "O50": [4.58, 10.24, 8.76], "O51": [5.96, 8.41, 6.79], "O52": [3.22, 9.2, 2.4], "O53": [8.24, 1.85, 3.64], "O54": [3.39, 2.39, 7.51], "O55": [9.81, 0.73, 9.14], "O56": [4.82, 5.53, 5.99], "O57": [9.09, 9.28, 0.43], "O58": [5.7, 8.5, 1.32], "O59": [8.51, 8.28, 8.72], "O60": [3.24, 8.37, 10.4], "O61": [0.69, 3.5, 2.28], "O62": [7.19, 5.14, 10.3], "O63": [3.4, 7.29, 7.88], "O64": [0.7, 7.7, 10.39], "O65": [2.95, 3.34, 10.73], "O66": [8.33, 1.98, 6.3], "O67": [3.35, 9.64, 6.79], "O68": [8.52, 3.22, 8.68], "O69": [0.81, 8.07, 2.81], "O70": [9.85, 5.92, 7.98], "O71": [3.28, 3.71, 2.51], "O72": [7.43, 0.41, 7.87], "O73": [9.67, 6.57, 1.18], "O74": [8.33, 7.39, 6.39], "O75": [7.07, 5.76, 8.03], "O76": [0.75, 3.31, 8.11], "O77": [4.43, 4.73, 8.86], "O78": [4.77, 5.8, 0.14], "O79": [2.07, 4.93, 6.65], "O80": [6.86, 10.19, 10.44], "O81": [9.73, 9.74, 6.96], "O82": [2.08, 0.24, 9.22], "O83": [9.32, 6.28, 3.92], "O84": [8.41, 3.87, 1.92], "O85": [2.13, 5.55, 0.95], "O86": [8.74, 1.76, 0.73], "O87": [8.11, 8.49, 2.66], "O88": [1.13, 9.77, 0.95], "O89": [5.97, 3.09, 6.9], "O90": [7.7, 9.79, 5.05], "O91": [1.84, 5.76, 9.33], "O92": [1.09, 8.53, 7.98], "O93": [2.3, 2.68, 4.87], "O94": [6.9, 0.36, 2.12], "O95": [0.58, 2.12, 0.19], "O96": [2.08, 1.26, 2.37], "O97": [9.89, 4.59, 10.34], "O98": [0.5, 7.74, 5.73], "O99": [5.18, 9.02, 3.98], "O100": [2.96, 7.53, 5.2], "O101": [1.43, 1.04, 6.93], "O102": [5.89, 2.27, 9.2], "O103": [5.72, 7.63, 9.23], "O104": [1.58, 5.5, 3.81], "O105": [10.02, 0.15, 2.51], "O106": [4.37, 0.39, 0.47], "O107": [6.69, 6.85, 4.54], "O108": [6.06, 3.04, 1.57], "O109": [4.11, 6.49, 2.99], "Pd110": [5.42, 0.74, 9.89]}}, "gap_in_hse06_ev": 5.44, "gap_in_r2scan_ev": 4.34, "levels": [{"charges": "+1/0", "above_valence_edge_in_hse06_ev": 0.84, "below_conduction_edge_in_hse06_ev": 4.6, "above_valence_edge_in_r2scan_ev": 0.28}, {"charges": "0/−1", "above_valence_edge_in_hse06_ev": 1.59, "below_conduction_edge_in_hse06_ev": 3.85, "above_valence_edge_in_r2scan_ev": 1.03}, {"charges": "−1/−2", "above_valence_edge_in_hse06_ev": 3.39, "below_conduction_edge_in_hse06_ev": 2.05, "above_valence_edge_in_r2scan_ev": 2.65}, {"charges": "−2/−3", "above_valence_edge_in_hse06_ev": 5.07, "below_conduction_edge_in_hse06_ev": 0.36, "above_valence_edge_in_r2scan_ev": 4.1}], "vertical_levels": [{"from_charge": "+1", "to_charge": "0", "above_valence_edge_in_hse06_ev": 2.07, "below_conduction_edge_in_hse06_ev": 3.36}, {"from_charge": "0", "to_charge": "+1", "above_valence_edge_in_hse06_ev": -0.27, "below_conduction_edge_in_hse06_ev": 5.71, "notes_on_hse06": ["Here it lies within the valence band."]}, {"from_charge": "0", "to_charge": "−1", "above_valence_edge_in_hse06_ev": 3.83, "below_conduction_edge_in_hse06_ev": 1.61}, {"from_charge": "−1", "to_charge": "0", "above_valence_edge_in_hse06_ev": 0.25, "below_conduction_edge_in_hse06_ev": 5.19}, {"from_charge": "−1", "to_charge": "−2", "above_valence_edge_in_hse06_ev": 4.76, "below_conduction_edge_in_hse06_ev": 0.68}, {"from_charge": "−2", "to_charge": "−1", "above_valence_edge_in_hse06_ev": 2.03, "below_conduction_edge_in_hse06_ev": 3.4}, {"from_charge": "−2", "to_charge": "−3", "above_valence_edge_in_hse06_ev": 6.5, "below_conduction_edge_in_hse06_ev": -1.06, "notes_on_hse06": ["Here it lies within the conduction band."]}, {"from_charge": "−3", "to_charge": "−2", "above_valence_edge_in_hse06_ev": 3.7, "below_conduction_edge_in_hse06_ev": 1.74}], "u_by_charge_in_hse06_ev": {"0": 0.76, "−1": 1.8, "−2": 1.68}, "states_in_hse06": [{"charge": "+1", "unpaired_electrons": 0, "carriers": "on or beside the defect", "lowest_of_the_charges_tried_at_fermi_levels": "below 0.84 eV", "formation_energy_in_r2scan_ev": 8.82, "correction_included_in_hse06_ev": 0.33, "bonds_of_the_added_Pd": "O at 1.89, O at 1.91, O at 1.94, O at 1.95 Å", "other_minima": [{"uncorrected_energy_over_this_in_hse06_ev": 0.18, "unpaired_electrons": 2}], "unpaired_electrons_tried_in_either_method": [0, 2, 4], "starts": {"HSE06": 2, "r²SCAN": 19}, "largest_force_ev_per_angstrom": 0.031, "relaxed_positions_of_atoms_that_moved_over_0.15_angstrom": {"Al5": [5.7, 5.99, 3.32], "Al19": [4.61, 8.68, 7.97], "Al22": [7.36, 2.24, 7.67], "Al25": [2.04, 8.79, 6.13], "Al33": [6.03, 4.22, 5.49], "Al40": [3.37, 6.09, 6.55], "Al42": [4.8, 3.48, 7.72], "O44": [5.53, 4.26, 3.8], "O45": [2.06, 9.93, 4.65], "O50": [4.6, 10.46, 8.85], "O56": [4.74, 5.01, 6.35], "O65": [3.08, 3.24, 10.81], "O66": [8.53, 1.94, 6.28], "O67": [3.43, 9.65, 6.99], "O80": [6.81, 10.5, 10.45], "O89": [6.07, 2.88, 6.55], "O100": [3.13, 7.46, 5.35], "O102": [6.02, 2.55, 8.88], "O106": [4.2, 0.29, 0.63], "O107": [6.56, 6.76, 4.64], "Pd110": [5.26, 1.29, 10.06]}}, {"charge": "0", "unpaired_electrons": 1, "carriers": "on or beside the defect", "lowest_of_the_charges_tried_at_fermi_levels": "above 0.84 eV and below 1.59 eV", "formation_energy_in_r2scan_ev": 9.1, "bonds_of_the_added_Pd": "O at 1.91, O at 1.95, O at 2.03, O at 2.10 Å", "atoms_with_most_spin": [{"atom": "Pd110", "spin": 0.63}, {"atom": "O80", "spin": 0.17, "from_the_added_atom_angstrom": 2.1, "bonds": "Al at 1.77, Al at 1.79, Pd at 2.10 Å"}, {"atom": "O50", "spin": 0.15, "from_the_added_atom_angstrom": 2.0, "bonds": "Al at 1.83, Al at 1.85, Pd at 2.03 Å"}], "other_minima": [{"uncorrected_energy_over_this_in_hse06_ev": 0.28, "unpaired_electrons": 1}, {"uncorrected_energy_over_this_in_hse06_ev": 0.73, "unpaired_electrons": 3}], "unpaired_electrons_tried_in_either_method": [1, 3], "starts": {"HSE06": 3, "r²SCAN": 16}, "largest_force_ev_per_angstrom": 0.011, "relaxed_positions_of_atoms_that_moved_over_0.15_angstrom": {"Al22": [7.33, 2.22, 7.68], "Al33": [6.01, 4.23, 5.51], "Al40": [3.37, 6.11, 6.57], "Al42": [4.82, 3.45, 7.76], "O50": [4.56, 10.4, 8.81], "O52": [3.17, 9.14, 2.56], "O56": [4.74, 5.04, 6.35], "O66": [8.52, 1.95, 6.28], "O80": [6.85, 10.4, 10.45], "O89": [6.05, 2.88, 6.54], "O100": [3.09, 7.45, 5.34], "O102": [6.0, 2.57, 8.88], "O106": [4.17, 0.3, 0.66], "O107": [6.56, 6.76, 4.63], "Pd110": [5.2, 1.34, 10.1]}}, {"charge": "−1", "unpaired_electrons": 0, "carriers": "on or beside the defect", "lowest_of_the_charges_tried_at_fermi_levels": "above 1.59 eV and below 3.39 eV", "formation_energy_in_r2scan_ev": 10.14, "correction_included_in_hse06_ev": 0.06, "bonds_of_the_added_Pd": "O at 1.95, O at 1.95, O at 2.33, O at 2.46 Å", "other_minima": [{"uncorrected_energy_over_this_in_hse06_ev": 0.46, "unpaired_electrons": 2}], "unpaired_electrons_tried_in_either_method": [0, 2], "starts": {"HSE06": 2, "r²SCAN": 17}, "largest_force_ev_per_angstrom": 0.026, "relaxed_positions_of_atoms_that_moved_over_0.15_angstrom": {"Al5": [5.72, 5.95, 3.29], "Al14": [3.39, 4.87, 10.42], "Al21": [6.73, 4.59, 1.01], "Al26": [2.65, 9.76, 0.14], "Al28": [5.14, 9.02, 10.34], "Al33": [5.99, 4.21, 5.51], "Al36": [4.77, 9.99, 2.43], "Al42": [4.78, 3.58, 7.77], "O45": [1.88, 9.99, 4.69], "O50": [4.59, 10.13, 8.9], "O52": [3.12, 9.15, 2.63], "O56": [4.69, 5.02, 6.33], "O58": [5.57, 8.69, 1.35], "O62": [7.33, 5.31, 10.29], "O65": [3.11, 3.17, 10.81], "O77": [4.35, 4.92, 8.86], "O78": [5.07, 5.24, 0.38], "O80": [6.75, 9.92, 10.39], "O84": [8.26, 3.89, 1.77], "O85": [2.23, 5.45, 0.9], "O89": [6.01, 2.87, 6.57], "O96": [1.99, 1.26, 2.5], "O100": [3.07, 7.46, 5.33], "O102": [5.91, 2.79, 8.95], "O106": [4.03, 0.37, 0.67], "O107": [6.55, 6.74, 4.63], "Pd110": [4.85, 1.75, 10.22]}}, {"charge": "−2", "unpaired_electrons": 1, "carriers": "on or beside the defect", "lowest_of_the_charges_tried_at_fermi_levels": "above 3.39 eV and below 5.07 eV", "formation_energy_in_r2scan_ev": 12.79, "correction_included_in_hse06_ev": 0.55, "bonds_of_the_added_Pd": "O at 2.03, O at 2.03 Å", "atoms_with_most_spin": [{"atom": "Pd110", "spin": 0.79}], "unpaired_electrons_tried_in_either_method": [1, 3], "starts": {"HSE06": 2, "r²SCAN": 18}, "largest_force_ev_per_angstrom": 0.033, "relaxed_positions_of_atoms_that_moved_over_0.15_angstrom": {"Al6": [1.93, 2.82, 6.77], "Al17": [3.74, 7.99, 3.84], "Al19": [4.54, 8.67, 7.67], "Al21": [6.69, 4.6, 1.0], "Al26": [2.63, 9.77, 0.16], "Al28": [5.12, 8.96, 10.29], "Al30": [1.28, 9.82, 2.96], "Al36": [4.62, 9.99, 2.43], "Al42": [4.88, 3.25, 8.16], "Al43": [2.7, 1.21, 4.13], "O45": [1.76, 10.03, 4.73], "O46": [4.4, 1.26, 3.46], "O49": [10.26, 3.65, 4.98], "O50": [4.58, 10.0, 8.85], "O52": [3.03, 9.1, 2.73], "O58": [5.47, 8.77, 1.33], "O62": [7.34, 5.3, 10.29], "O68": [8.67, 3.28, 8.61], "O69": [0.64, 8.08, 2.86], "O78": [5.06, 5.26, 0.29], "O80": [6.77, 9.74, 10.34], "O84": [8.24, 3.92, 1.76], "O89": [5.98, 2.97, 6.76], "O96": [1.91, 1.29, 2.56], "O102": [6.21, 2.7, 9.15], "O106": [3.83, 0.43, 0.81], "Pd110": [4.96, 1.71, 10.39]}}, {"charge": "−3", "unpaired_electrons": 0, "carriers": "on or beside the defect", "lowest_of_the_charges_tried_at_fermi_levels": "above 5.07 eV", "formation_energy_in_r2scan_ev": 16.88, "correction_included_in_hse06_ev": 1.36, "bonds_of_the_added_Pd": "O at 2.05, O at 2.05, Al at 2.82 Å", "unpaired_electrons_tried_in_either_method": [0, 2], "starts": {"HSE06": 1, "r²SCAN": 12}, "largest_force_ev_per_angstrom": 0.011, "relaxed_positions_of_atoms_that_moved_over_0.15_angstrom": {"Al2": [8.31, 10.5, 3.49], "Al6": [1.97, 2.86, 6.77], "Al12": [8.4, 6.69, 2.31], "Al15": [7.07, 9.33, 1.3], "Al16": [2.1, 2.48, 1.31], "Al17": [3.76, 7.97, 3.81], "Al18": [0.57, 10.36, 8.12], "Al19": [4.54, 8.63, 7.58], "Al21": [6.66, 4.62, 0.98], "Al26": [2.58, 9.91, 0.11], "Al28": [5.09, 9.15, 10.19], "Al30": [1.23, 9.8, 2.98], "Al32": [4.75, 2.9, 2.97], "Al34": [7.56, 2.27, 1.94], "Al36": [4.43, 10.12, 2.44], "Al42": [4.88, 3.09, 8.41], "Al43": [2.61, 1.19, 4.22], "O44": [5.48, 4.07, 4.07], "O45": [1.67, 9.99, 4.76], "O46": [4.32, 1.26, 3.51], "O49": [10.25, 3.65, 4.94], "O50": [4.62, 10.01, 8.66], "O52": [2.98, 9.11, 2.77], "O53": [8.2, 2.01, 3.62], "O54": [3.53, 2.35, 7.54], "O55": [9.81, 0.74, 8.95], "O58": [5.3, 9.03, 1.28], "O60": [3.29, 8.57, 10.34], "O62": [7.32, 5.32, 10.27], "O65": [2.72, 3.45, 10.74], "O68": [8.68, 3.27, 8.63], "O69": [0.6, 8.07, 2.85], "O78": [5.05, 5.31, 0.27], "O80": [6.83, 9.55, 10.35], "O81": [9.78, 9.71, 6.8], "O84": [8.27, 3.96, 1.7], "O85": [2.26, 5.71, 0.95], "O87": [7.91, 8.38, 2.51], "O94": [7.05, 0.49, 2.1], "O96": [1.78, 1.31, 2.69], "O98": [0.5, 7.57, 5.73], "O102": [6.27, 2.5, 9.3], "O103": [5.68, 7.61, 9.05], "O106": [3.48, 0.73, 0.95], "O108": [5.97, 3.07, 1.73], "Pd110": [4.87, 1.6, 10.5]}}]}